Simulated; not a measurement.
{"formula": "YRu4Sn6", "space_group": "I-42m", "property": "vacancy", "of": {"defect": "Sn vacancy", "site": ["Sn", "8i", 0.1743, 0.1743, 0.7063], "charge": 0}, "method": {"name": "r²SCAN supercell, relaxed in a fixed cell", "program": "dft", "known_error": "In 25 pure metals the vacancy's energy was 0.3 eV from the measured one on average and up to 1.1 eV off; no alloy or metallic compound was checked, and of magnetic compounds only two oxides, whose O vacancies were 0.3 and 0.9 eV too high."}, "notes": ["It is in a supercell of 55 atoms that repeats every 9.8 Å.", "In the compound the chemical potential of Sn is at most its element's, and wherever it is lower, the vacancy costs less by as much.", "An element's sites are numbered in the order in which the structure lists them.", "The values leave out spin–orbit coupling."], "values": {"formation_energy_with_its_atom_put_in_its_element_eV": 2.99, "the_same_with_no_atom_moved_eV": 3.8, "element_as": "grey Sn (space group Fd-3m)", "change_of_net_moment_muB": 0.0}, "structure": {"cell": {"a": 6.865, "c": 9.802}, "sites": [["Y", "2a", 0, 0, 0], ["Ru", "8i", 0.1743, 0.1743, 0.4227], ["Sn", "4c", 0, 0.5, 0], ["Sn", "8i", 0.1743, 0.1743, 0.7063]], "relaxed_in": "r²SCAN", "starting_structure": "a calculated one from the Materials Project"}, "ground_state": {"method": "r²SCAN", "program": "dft", "energy_above_hull_meV_per_atom": 0, "magnetic_order": "none"}, "notes_on_the_results": {"notes": ["Of the sites that DFT relaxed, the cheapest is Sn2.", "Relaxing moves the nearest atoms: 4 Ru by between 1.92 Å inwards and 0.06 Å outwards. The distances that shorten by 0.4 Å or more, to under 3.6 Å, are 1 Ru–Ru from 4.93 to 2.28 Å, 1 Ru–Y from 4.48 to 3.23 Å and 1 Ru–Ru from 3.38 to 2.90 Å.", "A learned potential (PET-OMat) gave DFT its first guesses. It also pushed the atoms around this vacancy to look for other minima, and the lowest that it reached in that way led DFT to the form that counts. Such a search can miss a still lower one. Also relaxed: Sn2 from its first guess, 0.60 eV higher (its largest move is Ru's 0.20 Å); Sn1, 0.69 eV higher (its largest move is Sn's 0.16 Å). That comparison is only on the relaxation's coarser k-points."]}, "run_times": {"this_property": ["The learned potential PET-OMat, relaxations of a supercell with a vacancy (54 atoms, 2 defect positions): 52 s on 16 vCPUs (Intel Xeon).", "r²SCAN relaxation in a fixed cell, 5 runs (3×3×3 k-mesh): from 3.2 min (54 atoms, 6 steps) to 7.7 min (54 atoms, spin-polarised, 4 steps) on 16 vCPUs (Intel Xeon), summing to 26 min.", "r²SCAN single point, 10 runs: from 85 s (54 atoms, 3×3×3 k-mesh) to 8.6 min (54 atoms, 160 k-points) on 16 vCPUs (Intel Xeon), summing to 51 min.", "r²SCAN single point (11 atoms, 135 k-points): 28 s on 4 vCPUs (Intel Xeon).", "Together these used 21 vCPU-hours.", "Its runs, timed or not, include those on the perfect crystal, but not any shared ones behind its element's energy."]}}